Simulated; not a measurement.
{"formula": "ScZr2N3", "space_group": "Immm", "property": "plasma frequency and Fermi velocity", "method": {"name": "r²SCAN", "program": "The DFT code and BoltzTraP2 26.3.1", "known_error": "In our tests on 28 metals, its plasma frequencies missed the measured ones by 13% in the median and were mostly too high, most of all in the magnets Fe and FeSn, at 1.7 and 2.6 times the measured."}, "notes": ["BoltzTraP2 interpolated the bands from 454 irreducible k-points. The sums over the Fermi surface are at 300 K, without spin–orbit coupling. The plasma frequency is Drude's, unscreened. All electrons are taken to have one mean free path λ, which isn't calculated. Correlations that make electrons heavier are left out."], "structure": {"cell": {"a": 3.218, "b": 4.55, "c": 9.681}, "sites": [["Sc", "2a", 0, 0, 0], ["Zr", "4i", 0, 0, 0.3356], ["N", "2d", 0.5, 0, 0.5], ["N", "4j", 0.5, 0, 0.1644]], "relaxed_in": "r²SCAN", "starting_structure": "a calculated one from the Alexandria database"}, "values": {"plasma_frequency_eV": 6.8, "rms_fermi_velocity_1e5_m_per_s": 9.03, "resistivity_times_mean_free_path_1e-16_ohm_m2": 9.96, "lowest_plasma_frequency_eV": 5.87, "highest_plasma_frequency_eV": 7.31, "resistivity_times_mean_free_path_along_best_axis_1e-16_ohm_m2": 8.9, "resistivity_times_mean_free_path_along_worst_axis_1e-16_ohm_m2": 12.5}, "ground_state": {"method": "r²SCAN", "program": "dft", "energy_above_hull_meV_per_atom": 2, "magnetic_order": "none"}, "notes_on_the_results": {"notes": ["The plasma frequency is 7.31 eV along b, 7.13 along a and 5.87 along c, with a root mean square of 6.80.", "The resistivity times λ is 8.90 × 10⁻¹⁶ Ω m² along a, 9.19 along b and 12.5 along c, with a harmonic mean of 9.96."]}, "run_times": {"this_property": ["r²SCAN single point with band energies, 3 runs (6 atoms, 576 k-points): from 10 s (bands at 188 k-points) to 15 s (bands at 454 k-points) on 4 vCPUs (AMD EPYC), summing to 38 s.", "BoltzTraP2, band interpolation and Boltzmann transport, 2 runs (6 atoms, 3 bands): 9 s (188 irreducible k-points) and 9 s (454 irreducible k-points) on 4 vCPUs (AMD EPYC).", "Together these used 3.7 vCPU-minutes."]}}